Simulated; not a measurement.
{"formula": "ZrTi4Te8", "space_group": "R-3m", "property": "band gap", "method": {"name": "HSE06, without phonons or spin–orbit coupling", "program": "dft", "known_error": "In our tests HSE06 left no gap in two magnets that are measured to have one of about 1 eV or more."}, "notes": ["The calculation keeps the crystal's symmetry, so it could miss a gap that needs orbitals or charges to order, or atoms to pair.", "The remaining notes are on the crystal's structure and ground state.", "r²SCAN+rVV10 can give a metal moments that are too large, or that the real one lacks, and can choose the wrong order."], "caution": "Some of these results are doubtful; see the notes after them.", "structure": {"cell": {"a": 7.811, "c": 19.954}, "sites": [["Zr", "3a", 0, 0, 0], ["Ti", "3b", 0, 0, 0.5], ["Ti", "9d", 0.5, 0, 0.5], ["Te", "6c", 0, 0, 0.2486], ["Te", "18h", 0.1621, 0.8379, 0.5835]], "relaxed_in": "r²SCAN+rVV10", "starting_structure": "a calculated one from the Alexandria database"}, "values": {"band_gap_eV": 0.0, "sizes_of_the_largest_moments_within_atomic_spheres_μB": {"Ti": 0.86}}, "ground_state": {"method": "r²SCAN+rVV10", "program": "dft", "energy_above_hull_meV_per_atom": 71, "band_gap_eV": 0.0, "band_gap_with_spin_orbit_eV": 0.0, "magnetic_order": "ferromagnetic", "kind_of_order_is_decided_in_this_method": false}, "notes_on_the_results": {"notes": ["Neither spin has a gap at the Fermi level in HSE06.", "The moments change markedly in HSE06: one on Ti is 0.86 μB and has turned over, against 0.83 μB in r²SCAN+rVV10.", "HSE06's run for the gap ends with other moments than the ground state's: the net moment per formula unit goes from 2.85 to 1.92 μB and some moments are opposed to the others.", "The remaining notes are on the crystal's structure and ground state.", "The magnetic order is undecided, since the lowest states are too close to rank with confidence."]}, "run_times": {"this_property": ["HSE06 single point with band energies (13 atoms, 50 k-points, bands at 8 k-points, spin-polarised): 9.3 min on 16 vCPUs (AMD EPYC).", "PBEsol+U single point, with its SCF unconverged (13 atoms, 2×2×2 k-mesh, spin-polarised): 1.7 min on 4 vCPUs (Intel Xeon).", "PBEsol+U single point, 3 runs (13 atoms, 2×2×2 k-mesh, spin-polarised): 14 s to 2.7 min each on 4 vCPUs (AMD EPYC), summing to 3.2 min.", "PBEsol+U search for the lowest filling of the orbitals (13 atoms, 2×2×2 k-mesh, spin-polarised, light settings): 2.6 min on 4 vCPUs (AMD EPYC).", "PBEsol+U single point, 3 runs (13 atoms, 2×2×2 k-mesh, spin-polarised): 6 to 26 s each on 4 vCPUs (AMD EPYC), summing to 38 s.", "HSE06 single point with band energies (13 atoms, 50 k-points, bands at 8 k-points, spin-polarised): 3.3 min on 32 vCPUs (Intel Xeon).", "Together these used 4.8 vCPU-hours."]}}